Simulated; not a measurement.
{"material": "amorphous Ga₂O₃", "defect": "As in place of Ga", "method": "These results are calculated by density functional theory, in the hybrid HSE06 unless a key names another functional. The film is modelled by 6 periodic cells, with no surface, which were chosen from 8 for a low energy and a wide gap. First the learned potential PET-MAD-S 1.6 quenched them from the melt at about 50 K/ps, with springs to keep hot anions from pairing. r²SCAN then aged each by keeping whichever of over 100 local disturbances lowered it, and r²SCAN+rVV10 relaxed it to zero stress. Plain r²SCAN then relaxed its atoms once more. Each site is a random Ga atom of a cell. The film only relaxes about the defect, and isn't melted or annealed with it, so an impurity that was there during growth may be bonded otherwise. Our plane-wave PAW DFT code relaxed each charge at fixed volume and spin, first in r²SCAN (500 eV) from distorted starts and from the neighbouring charges' structures, and then in HSE06 (450 eV) from the best of those, at the k-point (¼, ¼, ¼), with Γ too for the band edges. Spin–orbit coupling and zero-point motion are left out. Charged cells have Kumagai and Oba's correction, and vertical levels that of Gake et al., both in our own code, with the film's dielectric constants from perturbation theory in r²SCAN, at Γ in one to three of its cells.", "known_error": "In our tests, mostly on vacancies, H and main-group guests in oxides and nitrides, a site's thermodynamic level in HSE06 moved by 0.05 eV in VASP at the same structures (root mean square), by 0.2 in a cell four times as large, and by 0.2 with 60% more starts, which moved a mean of six sites by 0.1. Most hardly moved, and a few by 1 eV or more. Those starts moved HSE06's vertical levels by 0.4 eV, and formation energies in both HSE06 and r²SCAN by 0.2, apart from two sites in Si₃N₄. Where we compared them, HSE06's gaps of such cells lay from about 1.5 eV under measured ones (SiO₂ and AlN) to about 1 over (Nb₂O₅), so whether a level near an edge is in a real film's gap isn't settled.", "check_against_measurements": "In HSE06, eleven vertical levels in amorphous oxides were 0.9 eV from measured absorption, photoemission and detrapping energies (root mean square), which misses our bar of 0.6, though an absorption also has the attraction that these leave out. The error in a change was 1.2 eV, against 2.1 for predicting none. HSE06's thermodynamic levels in two silicate glasses failed against redox potentials in melts: under 80% of pairs were in order, and changes were worse than predicting none. A melt compensates each charge and these cells don't, and the errors follow the defect's charge, by about 1 eV for each unit.", "definitions": "A level is the Fermi level at which two relaxed charges are equal in energy, whatever barrier lies between them. A vertical level keeps the atoms of its first charge, and has no attraction between electron and hole. Each method's edges are its own highest filled and lowest empty levels of the same cell with nothing added. They can be tail states, and they and the film's own traps can lie on the miscoordinated atoms that a fast quench leaves. U is the level at which a charge gains an electron less that at which it loses one. It is given only at sites where every carrier is on or beside the defect, and the spin on the As changes in both steps with no bond between anions made or broken, so its mean needn't be the difference of the mean levels. A carrier counts as spread if under about half of it lies in a sphere of 15 atoms' volume. So small a cell can't hold a shallow, hydrogen-like state. A state with no unpaired electron is spin-restricted. Each method has its own state of each charge, which is the lowest that it found, except that one with a spread carrier has to be 0.7 eV lower to count, and one with a carrier trapped elsewhere 0.5 eV. Charges that weren't tried can be lower, as the film itself can trap further carriers. A bond is any contact within 0.45 Å of the covalent radii's sum that no third atom bridges at over 80°. Formation energies have the Fermi level at the method's own valence edge, and exchange atoms with black As and α-Ga. They leave out what the glass itself gained, where undoing the defect shows a gain. If the As held all the change, its formal valence would be the charge plus 3. An atom's spin or share is that in its Voronoi cell.", "charges_tried": ["+2", "+1", "0", "−1"], "site": "6 of 6", "place_angstrom": [2.76, 3.79, 5.13], "bonds_of_the_Ga_that_was_there_in_r2scan": "O at 1.87, O at 1.89, O at 1.90, O at 1.91, O at 2.06 Å", "the_host_cells_atoms_by_number_of_bonds_in_r2scan": {"Ga": {"4": 22, "5": 18, "6": 2}, "O": {"2": 3, "3": 56, "4": 4}}, "structure_before_relaxing_made_from_the_r2scan_host": {"lattice_angstrom": [[10.767, -0.296, 0.068], [-0.297, 10.896, -0.041], [0.068, -0.041, 10.843]], "positions_angstrom": {"Ga1": [1.14, 9.29, 4.59], "Ga2": [8.13, 7.17, 9.25], "Ga3": [4.79, 4.86, 0.23], "Ga4": [2.76, 0.01, 2.78], "Ga5": [1.93, 0.48, 8.75], "Ga6": [10.46, 2.01, 8.88], "Ga7": [9.62, 10.47, 2.36], "Ga8": [2.63, 6.65, 9.75], "Ga9": [4.43, 1.13, 6.6], "Ga10": [5.37, 4.27, 3.19], "Ga11": [-0.05, 8.77, 7.74], "Ga12": [5.37, 4.88, 6.39], "Ga13": [1.69, 6.55, 6.71], "Ga14": [8.33, 4.07, 7.97], "Ga15": [5.57, 1.28, 2.25], "Ga16": [6.08, 7.31, 3.98], "Ga17": [6.95, 11.04, 4.67], "Ga18": [4.02, 10.32, 0.0], "Ga19": [9.45, 6.31, 5.85], "Ga20": [8.25, 4.19, 0.0], "Ga21": [6.28, 8.05, 6.69], "Ga22": [5.65, 3.15, 8.64], "Ga23": [2.65, 7.14, 3.75], "Ga24": [8.39, 2.48, 2.87], "Ga25": [3.41, 2.12, 11.18], "Ga26": [9.33, 2.96, 5.45], "Ga27": [10.01, 5.32, 2.82], "Ga28": [4.48, 9.49, 4.92], "Ga29": [5.53, 7.92, 10.11], "Ga30": [7.33, 6.42, 1.52], "Ga31": [8.85, 9.33, 5.57], "Ga32": [0.51, 1.8, 3.92], "Ga33": [7.67, 0.89, 7.79], "Ga34": [1.18, 8.7, 1.13], "Ga35": [2.63, 3.78, 7.97], "Ga36": [0.85, 4.3, 10.81], "Ga37": [6.8, 9.46, 1.71], "Ga38": [7.45, 1.35, 10.71], "Ga39": [3.2, 9.1, 7.88], "Ga40": [9.34, 10.01, 10.29], "Ga41": [2.18, 4.18, 2.38], "O42": [0.66, 10.89, 3.37], "O43": [6.39, 8.95, 4.95], "O44": [4.17, 9.08, 9.45], "O45": [4.62, 4.16, 4.86], "O46": [1.85, 3.05, 0.83], "O47": [8.11, 0.2, 9.44], "O48": [8.92, 5.49, 1.32], "O49": [6.5, -0.11, 2.95], "O50": [2.04, 2.83, 3.69], "O51": [9.03, 2.27, 7.66], "O52": [2.38, 5.37, 3.85], "O53": [0.07, 2.28, 5.57], "O54": [6.5, 7.65, 8.47], "O55": [3.31, 2.58, 6.48], "O56": [-0.04, 7.01, 7.15], "O57": [5.67, 0.92, 0.41], "O58": [4.03, 4.42, 1.88], "O59": [1.33, 8.23, 2.96], "O60": [5.92, 6.48, 5.75], "O61": [3.74, 1.43, 2.11], "O62": [6.7, 3.9, 7.17], "O63": [8.67, 10.06, 3.92], "O64": [8.17, 10.5, 0.97], "O65": [7.73, 10.59, 6.42], "O66": [5.39, 0.42, 5.21], "O67": [0.04, 0.58, 9.38], "O68": [8.01, 1.86, 4.66], "O69": [8.22, 2.55, 1.02], "O70": [10.43, 9.47, 0.98], "O71": [10.1, 3.4, 10.07], "O72": [6.35, 2.79, 2.83], "O73": [1.39, 9.46, 8.58], "O74": [2.65, 9.86, 1.26], "O75": [4.5, 3.23, 10.19], "O76": [6.45, 5.7, 3.11], "O77": [9.35, 8.56, 9.07], "O78": [8.32, 7.74, 6.36], "O79": [4.35, 6.46, 10.46], "O80": [1.32, 7.36, -0.02], "O81": [1.92, 4.76, 6.51], "O82": [9.19, 4.58, 6.39], "O83": [7.26, 7.95, 2.61], "O84": [0.71, 5.12, 1.68], "O85": [3.22, 0.03, 7.41], "O86": [4.56, 8.86, 6.66], "O87": [2.82, 10.2, 4.4], "O88": [4.4, 4.49, 7.96], "O89": [2.01, 4.9, 9.48], "O90": [1.53, 2.37, 8.52], "O91": [10.02, 1.42, 2.63], "O92": [5.3, 9.14, 0.75], "O93": [4.32, 7.93, 3.7], "O94": [5.84, 1.42, 7.87], "O95": [7.25, 7.6, 0.01], "O96": [9.37, 3.82, 3.69], "O97": [3.19, 0.66, 10.14], "O98": [7.31, 2.98, 9.57], "O99": [10.65, 9.31, 6.05], "O100": [2.78, 7.21, 8.01], "O101": [6.56, 5.01, 0.49], "O102": [8.53, 5.39, 9.23], "O103": [2.04, 7.79, 5.41], "O104": [9.96, 6.56, 4.15], "As105": [2.76, 3.79, 5.13]}}, "gap_in_hse06_ev": 3.7, "gap_in_r2scan_ev": 2.48, "levels": [{"charges": "+2/+1", "above_valence_edge_in_hse06_ev": 2.84, "below_conduction_edge_in_hse06_ev": 0.86, "above_valence_edge_in_r2scan_ev": 1.84}, {"charges": "+1/0", "above_valence_edge_in_hse06_ev": 1.77, "below_conduction_edge_in_hse06_ev": 1.93, "above_valence_edge_in_r2scan_ev": 0.9}, {"charges": "0/−1", "above_valence_edge_in_hse06_ev": 4.07, "below_conduction_edge_in_hse06_ev": -0.38, "above_valence_edge_in_r2scan_ev": 3.09, "notes_on_hse06": ["Here it lies above the conduction edge, so charge −1 is at best metastable.", "Here a carrier lies mainly on the film's atoms beyond the defect's first neighbours at charge −1, in a trap that the film has anyway or that the defect made."]}, {"charges": "+2/0", "above_valence_edge_in_hse06_ev": 2.31, "below_conduction_edge_in_hse06_ev": 1.39, "above_valence_edge_in_r2scan_ev": 1.37}], "vertical_levels": [{"from_charge": "+1", "to_charge": "+2", "above_valence_edge_in_hse06_ev": 1.09, "below_conduction_edge_in_hse06_ev": 2.6}, {"from_charge": "+1", "to_charge": "0", "above_valence_edge_in_hse06_ev": 3.66, "below_conduction_edge_in_hse06_ev": 0.04}, {"from_charge": "0", "to_charge": "+1", "above_valence_edge_in_hse06_ev": 0.15, "below_conduction_edge_in_hse06_ev": 3.55}], "u_by_charge_in_hse06_ev": {"+1": -1.07}, "states_in_hse06": [{"charge": "+2", "unpaired_electrons": 0, "lowest_of_the_charges_tried_at_fermi_levels": "below 2.31 eV", "formation_energy_in_r2scan_ev": 0.35, "correction_included_in_hse06_ev": 0.77, "bonds_of_the_added_As": "O at 1.73, O at 1.75, O at 1.77, O at 1.77, O at 1.90 Å", "unpaired_electrons_tried_in_either_method": [0], "starts": {"HSE06": 1, "r²SCAN": 7}, "largest_force_ev_per_angstrom": 0.046, "relaxed_positions_of_atoms_that_moved_over_0.15_angstrom": {"Ga35": [2.53, 3.83, 8.08], "O55": [3.16, 2.53, 6.16], "O62": [6.65, 4.0, 7.29], "O88": [4.29, 4.29, 7.88]}}, {"charge": "+1", "unpaired_electrons": 1, "carriers": "on or beside the defect", "formation_energy_in_r2scan_ev": 2.19, "correction_included_in_hse06_ev": 0.22, "bonds_of_the_added_As": "O at 1.74, O at 1.86, O at 1.91, O at 1.94, O at 2.19 Å", "atoms_with_most_spin": [{"atom": "As105", "spin": 0.3}, {"atom": "O50", "spin": 0.2, "from_the_added_atom_angstrom": 1.9, "bonds": "As at 1.91, Ga at 1.91, Ga at 1.92 Å"}, {"atom": "O81", "spin": 0.16, "from_the_added_atom_angstrom": 1.9, "bonds": "Ga at 1.83, Ga at 1.88, As at 1.94 Å"}], "unpaired_electrons_tried_in_either_method": [1], "starts": {"HSE06": 2, "r²SCAN": 12}, "largest_force_ev_per_angstrom": 0.047, "relaxed_positions_of_atoms_that_moved_over_0.15_angstrom": {"Ga35": [2.58, 3.88, 8.16], "O50": [2.16, 2.76, 3.59], "O53": [0.19, 2.44, 5.49], "O55": [3.24, 2.45, 6.27], "O81": [2.04, 4.8, 6.61], "O88": [4.36, 4.31, 7.92]}}, {"charge": "0", "unpaired_electrons": 0, "carriers": "on or beside the defect", "lowest_of_the_charges_tried_at_fermi_levels": "above 2.31 eV", "formation_energy_in_r2scan_ev": 3.09, "bonds_of_the_added_As": "O at 1.83, O at 1.84, O at 1.86, O at 2.28 Å", "unpaired_electrons_tried_in_either_method": [0, 2], "starts": {"HSE06": 2, "r²SCAN": 30}, "largest_force_ev_per_angstrom": 0.027, "relaxed_positions_of_atoms_that_moved_over_0.15_angstrom": {"Ga4": [2.6, 0.38, 2.82], "Ga9": [4.59, 1.04, 6.7], "Ga15": [5.68, 1.29, 2.14], "Ga23": [2.61, 7.0, 3.69], "Ga32": [0.34, 1.66, 3.91], "Ga35": [2.82, 3.88, 8.22], "Ga41": [2.13, 3.95, 2.4], "O42": [0.48, 10.73, 3.4], "O46": [1.9, 3.1, 0.67], "O47": [8.26, 0.23, 9.41], "O50": [1.91, 2.21, 3.17], "O52": [2.34, 5.2, 3.81], "O55": [3.64, 2.67, 6.72], "O61": [3.9, 1.45, 1.96], "O74": [2.53, 10.07, 1.33], "O81": [2.27, 4.77, 6.58], "O88": [4.57, 4.63, 8.09], "O91": [9.85, 1.31, 2.64], "As105": [2.87, 3.59, 5.33]}}, {"charge": "−1", "unpaired_electrons": 1, "carriers": "some trapped elsewhere in the film", "formation_energy_in_r2scan_ev": 6.17, "correction_included_in_hse06_ev": 0.07, "bonds_of_the_added_As": "O at 1.73, O at 1.82, O at 1.95 Å", "atoms_with_most_spin": [{"atom": "Ga23", "spin": 0.57, "from_the_added_atom_angstrom": 4.0, "bonds": "O at 1.90, O at 1.91, O at 1.94 Å"}], "other_minima": [{"uncorrected_energy_over_this_in_hse06_ev": 0.42, "unpaired_electrons": 1, "carriers": "some spread over the cell"}, {"uncorrected_energy_over_this_in_hse06_ev": 0.59, "unpaired_electrons": 1, "carriers": "on or beside the defect"}], "unpaired_electrons_tried_in_either_method": [1], "starts": {"HSE06": 4, "r²SCAN": 18}, "largest_force_ev_per_angstrom": 0.036, "relaxed_positions_of_atoms_that_moved_over_0.15_angstrom": {"Ga1": [1.18, 9.18, 4.48], "Ga4": [2.63, 0.33, 2.82], "Ga6": [10.58, 2.09, 8.88], "Ga9": [4.72, 0.97, 6.86], "Ga13": [1.83, 6.53, 6.61], "Ga15": [5.69, 1.31, 2.15], "Ga23": [2.79, 7.1, 3.46], "Ga32": [0.33, 1.57, 3.92], "Ga33": [7.94, 0.81, 7.78], "Ga35": [2.93, 3.88, 8.26], "Ga41": [2.1, 3.81, 2.39], "O42": [0.47, 10.67, 3.39], "O45": [4.44, 4.21, 4.97], "O46": [1.84, 2.99, 0.67], "O47": [8.34, 0.24, 9.47], "O50": [1.95, 2.1, 3.24], "O52": [1.98, 4.62, 4.08], "O53": [0.14, 2.4, 5.47], "O55": [4.14, 2.64, 7.39], "O56": [0.08, 6.93, 7.09], "O61": [3.91, 1.43, 1.93], "O65": [7.91, 10.54, 6.4], "O74": [2.57, 10.05, 1.31], "O81": [2.23, 4.72, 6.63], "O88": [4.55, 4.94, 8.15], "O90": [1.63, 2.46, 8.41], "O91": [9.87, 1.31, 2.63], "O93": [4.4, 8.11, 3.66], "O94": [6.16, 1.2, 8.03], "O99": [10.7, 9.15, 5.99], "O103": [2.13, 7.62, 5.21], "As105": [2.62, 3.56, 5.28]}}]}